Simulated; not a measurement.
{"property": "hyperfine couplings of a paramagnetic defect, as ESR and ENDOR would see them", "host": "polar orthorhombic HfO₂", "formula": "HfO2", "defect": "a vacancy of O", "symbol": "v_O", "charge": -1, "spin_S": "1/2", "lies_on": "site 2 of O's 2 kinds (4 Hf at a mean 2.18 Å in the crystal)", "method": "Every coupling is calculated by DFT, and not measured, in the plane-wave PAW program VASP 6.6.1 (a patched build), with the tensors as in Szász, Hornos, Marsman and Gali (Phys. Rev. B 88, 075202). Each is under its method's name: the screened hybrid HSE06; DD-PBE0, an unscreened hybrid with a share of 1/ε∞ = 0.212 of exact exchange (with ε∞ from r²SCAN in our DFT code); the meta-GGA r²SCAN; or the GGA PBEsol. With less exact exchange a trapped carrier tends to spread further. The cell has 144 sites, on r²SCAN's lattice from our DFT code, with the Γ point alone, a cutoff of 400 eV and the PAW files Hf_sv and O. The starting structure and the spin came from an earlier search over sites, shapes and spins, in r²SCAN and HSE06 in our DFT code. HSE06 relaxed it at that spin, aiming at forces under 0.05 eV/Å. Each method was then made self-consistent at that one structure and spin, from HSE06's orbitals. The contact term includes VASP's perturbative term for the core's polarisation at O, which VASP finds with a GGA's potential in every method. It leaves out the frozen core's polarisation at Hf. No quadrupole coupling is given for Hf, as the field gradient there depends too much on the PAW file or on spin–orbit coupling. The calculation is scalar-relativistic, with no spin–orbit coupling, and so has no g shift and no orbital term. It has no vibrations either. Nuclear spins, moments and abundances are from EasySpin's table, after Stone (IAEA INDC(NDS)-0658 and 0650).", "lab_check": "Couplings of a host's own d metal, or of a guest like it, with spin in its d shell are hardly checked, and may be as poor as those of other transition metals. For transition-metal guests' own nuclei, the method missed its check against 28 measured couplings: HSE06's median error in a coupling's size was 39%, with 8 within 30%. DD-PBE0's was 39%, r²SCAN's 51% and PBEsol's 48%. Even the 16 d³ and d⁵ ions of V to Fe, which have little orbital moment, were all too small in size in HSE06, by 30 to 57%. The 5 d⁷ and d⁸ ions of Co, Ni and Cu, whose orbital term is left out, were all too large, by 15 to 216%. For nuclei other than transition-metal guests' own, the method passed its check against 73 measured couplings of 45 centres: HSE06's median error in a coupling's size was 7%, with 65 within 30%. DD-PBE0's was 7%, r²SCAN's 10% and PBEsol's 19%. HSE06's median error in 16 measured quadrupole couplings' sizes was 8%, and 58 of 71 centres had the point group of their source's model. Signs weren't checked, and many of the measured values were read from abstracts or from others' tables. Another 8 measured centres have no finished calculation.", "known_error": "In tests in HSE06 on a few centres, the largest coupling of the atom with the most spin changed by up to 7% in a cell twice as large (5 centres, in SiC, AlN, Si₃N₄ and HfO₂), by up to 3% with a higher cutoff and finer grids (9 centres), and by under 1% when relaxed further (10). In the first two of those tests, weaker couplings changed by up to 11% and 6%. All of those were at the Γ point. For five more centres in smaller cells of InGaZnO₄, In₂O₃ and ZnO, three of them at a mean-value point, the higher cutoff and finer grids changed none by over 4%. In narrower gaps the spin reaches further, and the errors are larger: for Se⁺ in Si, in PBEsol, 512 sites on a mesh changed the nearest Si's coupling by about 20%, and a weaker one by over a factor of two. Each PAW file was tested on a few small radicals or free ions, against all-electron X2C in PySCF in the same functional, with the coupling's operator by our own code. Each isotope below has VASP's error in a for the worst test with s-like spin, and for the worst with pure p or d spin, whose a comes from polarisation alone, where there was such a test. Those errors are percentages of the all-electron HSE06 value, and a positive one lies on the side away from zero. With p or d spin, much of r²SCAN's and PBEsol's difference from HSE06 in a is this error in the core's treatment, so b and the atoms' spins compare the functionals more fairly. The field gradients weren't tested in that way. Quadrupole couplings of B, Zn, Ga, Ge and In may be somewhat off. Searching 61 defects again, with three times the random moves, found a lower state at 7 of their 183 stable charges (4%).", "definitions": "Couplings are for H = S·A·I, with the state's whole spin S, and include the sign of the isotope's magnetic moment. The isotropic part a is the contact term. The axial part b is half of the dipolar principal value of largest size, so an axial tensor has a + 2b along its axis and a − b across it. At g = 2, 28.0 MHz splits a line by 1 mT. Vzz is the electric field gradient's principal value of largest size, and η is |Vxx − Vyy|/|Vzz|. In the methods other than HSE06, b and Vzz are from the principal values whose axes lie nearest to HSE06's. An atom's spin is the net spin, in electrons, of all the space that is nearer to it than to any other atom, so a vacancy's is shared among its neighbours. The parts by angular momentum are those within its PAW sphere, which misses much of a diffuse orbital and can take in some of a neighbour's. Places are in Å from the defect's middle. They and the axes are in the Cartesian frame of the primitive cell below. A small v is a vacancy.", "notes": ["Spin lies in the d shell of Hf. Except in high-spin d⁵ and octahedral d³, the missing orbital term can change its couplings by up to a factor of three, or even their sign.", "In the search for starts this host's cell held electrons even around isovalent Zr, so a weakly held electron may be partly the host's own."], "structure_in_HSE06": {"in_words": "A 4-fold site of O is empty.", "atoms_as_element_x_y_z_spin": ["Hf -1.33 0.89 -1.20 0.17", "Hf -1.06 -1.33 1.20 0.12", "Hf 1.12 -1.33 -1.17 0.23", "Hf 1.60 0.98 1.25 0.13", "O 0.17 0.00 2.46 0.01", "O 0.18 0.01 -2.49 0.04", "O 0.70 -2.33 0.60 0.02", "O 2.63 -0.39 0.00 0.03", "O -2.65 -0.36 0.02 0.03", "O -1.88 1.94 0.60 0.00", "O 0.72 2.69 0.57 0.03"]}, "spin_on_all_atoms_by_element": {"HSE06": {"Hf": 0.7, "O": 0.3}, "DD-PBE0": {"Hf": 0.7, "O": 0.3}, "r²SCAN": {"Hf": 0.7, "O": 0.3}, "PBEsol": {"Hf": 0.69, "O": 0.31}}, "isotopes": {"¹⁷⁷Hf": {"I": "7/2", "γ/2π_MHz/T": 1.728, "Q_barn": 3.37, "natural_abundance_percent": 18.6, "tests_on_radicals": {"with pure d spin": "none", "with s-like spin": {"all_electron_a_in_HSE06_MHz": 511, "VASP's_error_percent": {"HSE06": 10, "r²SCAN": 10, "PBEsol": 12}}, "VASP's_error_in_b_in_HSE06_percent": -7}}, "¹⁷O": {"I": "5/2", "γ/2π_MHz/T": -5.774, "Q_barn": -0.0256, "natural_abundance_percent": 0.038, "tests_on_radicals": {"with s-like spin": {"all_electron_a_in_HSE06_MHz": -275, "VASP's_error_percent": {"HSE06": 3, "r²SCAN": 15, "PBEsol": 6}}, "with pure p spin": {"all_electron_a_in_HSE06_MHz": -58.8, "VASP's_error_percent": {"HSE06": 5, "r²SCAN": 69, "PBEsol": 19}}, "VASP's_error_in_b_in_HSE06_percent": 2}}}, "about_the_shells": "No symmetry was imposed on the runs. The approximate point group has those of the crystal's operations that keep the nearby atoms within 0.07 Å (0.2 Å in a flexible network, if its bonds match), and the main spins and their couplings within 15%, in HSE06 or on a mesh if one was run. Spins and tensors are averaged over it, since the supercell and its k-point often have less symmetry than the defect. Where they split like nuclei by more than that, the group found is too low. A shell is the nuclei of one element that lie about as far from the defect's middle and whose principal values match within about 5% of the largest, by symmetry or by chance. Its values are their mean, and its place, neighbours and axis are those of one of them. Only the defect's own atoms, those with the most spin and the most strongly coupled are given, and none that lies nearly as close to the defect's image in the next cell. The values are for one frozen structure, whose spin can be gathered on fewer atoms than ESR finds. A real centre that hops or tunnels between like distortions shows their average, and one on another of the host's sites may differ.", "approximate_point_group": "C1", "shells": [{"nucleus": "¹⁷⁷Hf", "count": 1, "place_Å": "1.60 0.98 1.25", "from_the_nearest_atom_with_the_most_spin_Å": 3.38, "neighbours": "6 O at 2.04 to 2.23 Å", "spin_on_each_atom": {"HSE06": 0.129, "DD-PBE0": 0.124, "r²SCAN": 0.131, "PBEsol": 0.097}, "spin_in_its_sphere_in_HSE06": {"s": 0.002, "p": 0.003, "d": 0.072}, "isotropic_a_MHz": {"HSE06": 74.2, "DD-PBE0": 71.7, "r²SCAN": 78.1, "PBEsol": 53.3}, "axial_b_MHz": {"HSE06": 5.56, "DD-PBE0": 5.53, "r²SCAN": 5.31, "PBEsol": 4.61}, "principal_values_in_HSE06_MHz": [85.3, 70.5, 66.8], "axis_of_b_in_HSE06": "0.60 0.27 0.76"}, {"nucleus": "¹⁷⁷Hf", "count": 1, "place_Å": "-1.33 0.89 -1.20", "from_the_nearest_atom_with_the_most_spin_Å": 3.31, "neighbours": "6 O at 2.10 to 2.22 Å", "spin_on_each_atom": {"HSE06": 0.171, "DD-PBE0": 0.172, "r²SCAN": 0.167, "PBEsol": 0.172}, "spin_in_its_sphere_in_HSE06": {"p": 0.003, "d": 0.116}, "isotropic_a_MHz": {"HSE06": -20.5, "DD-PBE0": -18.8, "r²SCAN": -22.7}, "axial_b_MHz": {"HSE06": 5.31, "DD-PBE0": 5.4, "r²SCAN": 4.71, "PBEsol": 5.41}, "principal_values_in_HSE06_MHz": [-29.5, -22.2, -9.89], "axis_of_b_in_HSE06": "0.15 0.99 0.01"}, {"nucleus": "¹⁷O", "count": 1, "place_Å": "-0.49 -2.47 -2.10", "from_the_nearest_atom_with_the_most_spin_Å": 2.18, "neighbours": "3 Hf at 2.01 to 2.18 Å", "spin_on_each_atom": {"HSE06": 0.056, "DD-PBE0": 0.056, "r²SCAN": 0.055, "PBEsol": 0.053}, "spin_in_its_sphere_in_HSE06": {"s": 0.002, "p": 0.016}, "isotropic_a_MHz": {"HSE06": -14.0, "DD-PBE0": -13.8, "r²SCAN": -17.0, "PBEsol": -11.9}, "core's_part_of_a_in_HSE06_MHz": 2.63, "axial_b_MHz": {"HSE06": -3.84, "DD-PBE0": -3.85, "r²SCAN": -3.98, "PBEsol": -3.55}, "principal_values_in_HSE06_MHz": [-21.6, -10.2, -10.0], "axis_of_b_in_HSE06": "-0.53 0.60 0.60", "quadrupole_coupling_eQVzz/h_MHz": {"HSE06": 1.95, "DD-PBE0": 1.91, "r²SCAN": 1.78, "PBEsol": 1.6}, "η_in_HSE06": 0.49}, {"nucleus": "¹⁷⁷Hf", "count": 1, "role": "the one with the most spin in HSE06", "place_Å": "1.12 -1.33 -1.17", "neighbours": "6 O at 2.08 to 2.40 Å", "spin_on_each_atom": {"HSE06": 0.228, "DD-PBE0": 0.226, "r²SCAN": 0.223, "PBEsol": 0.209}, "spin_in_its_sphere_in_HSE06": {"s": 0.001, "p": 0.002, "d": 0.169}, "isotropic_a_MHz": {"HSE06": -9.47, "DD-PBE0": -8.13, "r²SCAN": -10.5}, "axial_b_MHz": {"HSE06": 4.52, "DD-PBE0": 4.67, "r²SCAN": 3.82, "PBEsol": 4.86}, "principal_values_in_HSE06_MHz": [-18.2, -9.76, -0.42]}, {"nucleus": "¹⁷⁷Hf", "count": 1, "place_Å": "-1.06 -1.33 1.20", "from_the_nearest_atom_with_the_most_spin_Å": 3.22, "neighbours": "6 O at 2.05 to 2.23 Å", "spin_on_each_atom": {"HSE06": 0.122, "DD-PBE0": 0.124, "r²SCAN": 0.118, "PBEsol": 0.134}, "spin_in_its_sphere_in_HSE06": {"s": 0.001, "p": 0.002, "d": 0.082}, "isotropic_a_MHz": {"HSE06": 4.46, "DD-PBE0": 6.05, "r²SCAN": -1.09}, "axial_b_MHz": {"HSE06": 5.82, "DD-PBE0": 5.96, "r²SCAN": 5.47, "PBEsol": 5.96}, "principal_values_in_HSE06_MHz": [16.1, -4.72, 2.0], "axis_of_b_in_HSE06": "-0.20 0.10 0.98"}, {"nucleus": "¹⁷⁷Hf", "count": 1, "place_Å": "-3.67 0.99 1.28", "from_the_nearest_atom_with_the_most_spin_Å": 5.86, "neighbours": "7 O at 2.03 to 2.26 Å", "spin_on_each_atom": {"HSE06": 0.004, "DD-PBE0": 0.004, "r²SCAN": 0.004, "PBEsol": 0.004}, "spin_in_its_sphere_in_HSE06": {"d": 0.003}, "isotropic_a_MHz": {"HSE06": 10.2, "DD-PBE0": 10.5, "r²SCAN": 10.6, "PBEsol": 11.8}, "axial_b_MHz": {"HSE06": 0.4, "DD-PBE0": 0.41, "r²SCAN": 0.37, "PBEsol": 0.44}, "principal_values_in_HSE06_MHz": [11.0, 9.94, 9.74], "axis_of_b_in_HSE06": "-0.42 0.88 0.19"}, {"nucleus": "¹⁷O", "count": 1, "place_Å": "0.72 2.69 0.57", "from_the_nearest_atom_with_the_most_spin_Å": 4.41, "neighbours": "3 Hf at 2.04 to 2.13 Å", "spin_on_each_atom": {"HSE06": 0.028, "DD-PBE0": 0.028, "r²SCAN": 0.028, "PBEsol": 0.024}, "spin_in_its_sphere_in_HSE06": {"s": 0.001, "p": 0.007}, "isotropic_a_MHz": {"HSE06": -6.52, "DD-PBE0": -6.45, "r²SCAN": -7.83, "PBEsol": -5.11}, "core's_part_of_a_in_HSE06_MHz": 1.16, "axial_b_MHz": {"HSE06": -1.82, "DD-PBE0": -1.81, "r²SCAN": -1.95, "PBEsol": -1.46}, "principal_values_in_HSE06_MHz": [-10.2, -4.81, -4.59], "axis_of_b_in_HSE06": "0.41 0.58 0.70", "quadrupole_coupling_eQVzz/h_MHz": {"HSE06": 1.55, "DD-PBE0": 1.51, "r²SCAN": 1.41, "PBEsol": 1.27}, "η_in_HSE06": 0.7}, {"nucleus": "¹⁷O", "count": 1, "place_Å": "2.10 1.97 3.12", "from_the_nearest_atom_with_the_most_spin_Å": 5.5, "neighbours": "3 Hf at 2.02 to 2.17 Å", "spin_on_each_atom": {"HSE06": 0.007, "DD-PBE0": 0.007, "r²SCAN": 0.007, "PBEsol": 0.006}, "spin_in_its_sphere_in_HSE06": {"s": 0.001, "p": 0.003}, "isotropic_a_MHz": {"HSE06": -7.29, "DD-PBE0": -7.1, "r²SCAN": -7.83, "PBEsol": -5.46}, "core's_part_of_a_in_HSE06_MHz": 0.49, "axial_b_MHz": {"HSE06": -0.84, "DD-PBE0": -0.83, "r²SCAN": -0.92, "PBEsol": -0.74}, "principal_values_in_HSE06_MHz": [-8.97, -6.48, -6.43], "axis_of_b_in_HSE06": "-0.15 0.39 0.91", "quadrupole_coupling_eQVzz/h_MHz": {"HSE06": 1.72, "DD-PBE0": 1.68, "r²SCAN": 1.58, "PBEsol": 1.48}, "η_in_HSE06": 0.6}], "agreement_between_methods": {"about": "Each is against HSE06. The overlap is 1 − Σ|s − s′|/Σ(|s| + |s′|) over all atoms, and is 1 where their spins are the same. The counts and the mean are over the shells above that have a principal value of 5 MHz or more in HSE06, and the mean is of the changes' sizes, in the principal value whose axis lies nearest to that of HSE06's largest. DD-PBE0 has nearly HSE06's share of exact exchange in this host, so their agreement is little test.", "DD-PBE0": {"overlap_of_the_atoms'_spins": 0.99, "shells_with_the_same_sign_of_a": "8 of 8", "same_strongest_shell": true, "mean_change_in_the_largest_principal_value_percent": 4}, "r²SCAN": {"overlap_of_the_atoms'_spins": 0.98, "shells_with_the_same_sign_of_a": "7 of 8", "same_strongest_shell": true, "mean_change_in_the_largest_principal_value_percent": 11}, "PBEsol": {"overlap_of_the_atoms'_spins": 0.93, "shells_with_the_same_sign_of_a": "8 of 8", "same_strongest_shell": true, "mean_change_in_the_largest_principal_value_percent": 30}}, "host_crystal": {"space_group": "Pca2_1", "primitive_cell_Å": ["0.0000 5.0301 0.0000", "0.0000 0.0000 5.0588", "5.2461 0.0000 0.0000"], "supercell_matrix": [[-2, 1, -1], [1, -2, -1], [-1, -2, 1]], "nearest_image_Å": 12.4}, "run_times": ["a rough start in PBEsol or PBEsol+U, an HSE06 relaxation, and the couplings in HSE06 and then in the three other methods, in VASP (143 atoms): 6,404 s on 16 vCPUs (AMD EPYC)."]}